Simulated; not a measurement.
{"formula": "ZrP2O6F2", "space_group": "P-3m1", "property": "spin–orbit splittings at the band edges", "method": {"name": "r²SCAN with spin–orbit coupling", "program": "dft", "known_error": "In our tests on 11 semiconductors with no atom heavier than tellurium, r²SCAN's split-off energies were typically 5% under the measured ones (in Carrier and Wei, arXiv:cond-mat/0403409), while its gaps are usually too narrow, and its spin splittings have had only one test against measurement (Sakano et al., arXiv:1205.3005)."}, "notes": ["The bands, and so the gap, were made self-consistent with spin–orbit coupling, with no atom moved.", "The crystal has an inversion, which with time reversal keeps every level twofold, so no band's spins are split.", "The remaining notes are on the crystal's structure and ground state.", "The gap in r²SCAN+rVV10 is typically 20 to 30% too narrow, by our tests."], "structure": {"cell": {"a": 5.464, "c": 5.695}, "sites": [["Zr", "1a", 0, 0, 0], ["P", "2d", "1/3", "2/3", 0.2771], ["O", "6i", 0.1796, 0.8204, 0.2067], ["F", "2d", "1/3", "2/3", 0.549]], "relaxed_in": "r²SCAN+rVV10", "starting_structure": "a calculated one from the Open Quantum Materials Database"}, "values": {"r²SCAN_gap_without_the_coupling_eV": 4.81, "r²SCAN_gap_with_the_coupling_eV": 4.81, "valence_top_at": "Γ", "conduction_bottom_at": "Γ", "valence_spin_splitting_meV": 0, "valence_spin_splitting_coefficient_α_eV_Å": 0, "conduction_spin_splitting_meV": 0, "conduction_spin_splitting_coefficient_α_eV_Å": 0}, "ground_state": {"method": "r²SCAN+rVV10", "program": "dft", "energy_above_hull_meV_per_atom": 0, "magnetic_order": "none"}, "notes_on_the_results": {"notes": ["Without the coupling, neither edge is a threefold level that lies clear of the other bands, so no split-off energy is given.", "The remaining notes are on the crystal's structure and ground state.", "The crystal's relaxation began in space group P-3 with 11 atoms in the primitive cell, and ended within 0.03 Å of the higher symmetry of space group P-3m1."]}, "run_times": {"this_property": ["r²SCAN single point, 2 runs (11 atoms): 8 s (72 k-points) and 17 s (324 k-points) on 4 vCPUs (AMD EPYC).", "r²SCAN single point with band energies, 2 runs (11 atoms, 72 k-points): 6 s (bands at 4 k-points) and 13 s (bands at 90 k-points) on 4 vCPUs (AMD EPYC).", "r²SCAN+SOC single point with band energies (11 atoms, 72 k-points, with a search for the band edges over many further k-points): 8 s on 16 vCPUs (AMD EPYC).", "Together these used 5.1 vCPU-minutes."]}}